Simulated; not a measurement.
{"material": "P4/mbm YB₄(100) on Cmcm YGe₃(001)", "family": "joints between two conductors", "design": {"substrate": "YGe3", "film": "YB4", "fit": 1}, "method": "One abrupt interface between two stoichiometric slabs in vacuum, at 0 K, with the film strained to the substrate. Indices are on the axes of each space group's standard setting. Each crystal was relaxed beforehand in r²SCAN+rVV10 in VASP. The learned potential PET-MAD ranked its faces and endings, and with D3 chose the arrangement, and but for magnetic metals and some other magnets set the film's thinning and inner displacements and each slab's far face, which DFT holds as they are. r²SCAN+rVV10 in our DFT code (PAW, 480 eV, dipole correction) relaxed up to 6 Å on each side of the interface, and the same atoms of each slab alone, for up to three pairs of endings. The values are those of the pair with the highest work of separation less the cost of its two cuts, which is the potential's less what the bare slabs gain in DFT.", "check_against_measurements": {"summary": "The works were compared with published values for 30 pairs. The 6 pairs of solid elements, whose values rest on estimated surface energies, were 0.27 J/m² off (root mean square), but the 24 of a metal on a carbide, nitride or boride, mostly measured as liquid drops and then raised by 28% (the median by which the solid metals' calculated surface energies exceed their liquids' measured surface tensions), were 1.3 J/m² too high on average, and their differences hardly beat predicting none (1.15 against 1.26 J/m²). The work functions of 41 faces, nearly all of elements, were 0.31 eV off, and 0.11 eV too low on average. Works between other compounds, and the distance, are unchecked. About a fifth of the library was added after this comparison: most of its magnets, ordered alloys and semimetals, every crystal of over 24 atoms, and those with Pr, Nd or a noble gas.", "properties": {"work of separation": {"bar": "missed, with an error in a change of 1.18 J/m², against a bar of 0.45 and 1.44 for predicting no change", "least_change_taken_as_resolved": "1.45 J/m²"}, "contact potential": {"bar": "missed, with an error in a change of 0.41 eV, against a bar of 0.30 and 0.82 for predicting no change", "least_change_taken_as_resolved": "0.45 eV"}}}, "warnings": ["Nothing tests how far the two crystals would react in time, or whether this interface could be grown. Other faces, endings or oxygen contents can give very different values."], "caution": "Some of these results are doubtful; see the notes after them.", "substrate": {"formula": "YGe3", "space_group": "Cmcm", "lattice_lengths_A": [3.998, 21.045, 3.886], "face": "(001)", "cells_in_the_ending": 1, "outer_planes_before_relaxing": "YGe₃, YGe₃ at 1.9 Å", "on_the_relaxed_bare_face": "each element's outermost atom lies at a depth of 0.0 Å for Ge and 0.1 Å for Y", "bare_work_function_eV": 4.1}, "film": {"formula": "YB4", "space_group": "P4/mbm", "lattice_lengths_A": [7.096, 7.096, 4.013], "face": "(100)", "cells_in_the_ending": 1, "outer_planes_before_relaxing": "YB, B at 0.7 Å, B₃ at 1.2 Å, B at 1.6 Å", "on_the_relaxed_bare_face": "each element's outermost atom lies at a depth of 0.0 Å for B and 0.0 Å for Y", "note": "The lattice lengths are the unstrained crystal's, and the bare levels the strained film's.", "bare_work_function_eV": 3.77}, "fit": "3 cells of YB₄(100) on 2 of YGe₃(001), with [01-1] along [100], in 84.1 Å² and 168 atoms; the film is strained by +0.7% and −2.2% in the plane and +0.3% along its normal", "values": {"work_of_separation_J_per_m2": 2.21, "shortest_distance_across_A": 2.07, "contact_potential_eV": -0.33}, "standard_errors": {}, "definitions": {"work_of_separation_J_per_m2": "The energy to part the interface into two relaxed slabs, with the film still strained.", "shortest_distance_across_A": "The shortest distance between an atom of the substrate and one of the film.", "contact_potential_eV": "The film's work function less the substrate's, on the bare faces that join."}, "search": ["the learned potential PET-MAD, with D3's dispersion, relaxed 32 placings, and has a work of separation of 2.29 J/m² for this one", "YGe₃ ends, before relaxing and in one cell of its face, in YGe₃, YGe₃ at 1.9 Å", "YB₄ ends, before relaxing and in one cell of its face, in YB, B at 0.7 Å, B₃ at 1.2 Å, B at 1.6 Å"], "other_endings": [], "bonding": "shortest distance across 2.07 Å (B–Ge, the film's atom first); contacts within 1.17 times their covalent radii and 0.7 Å of both atoms' shortest: B–Ge 4.8 per nm² at 2.07–2.30 Å, B–Y 10.7 per nm² at 2.51–2.92 Å, Y–Ge 4.8 per nm² at 2.84–3.20 Å", "structure": {"cell_A": [[-7.997, 0.0, 0.0], [1.999, -10.523, 0.0], [0.0, 0.0, 38.4]], "symbols": "Y Ge Ge Ge Y Ge Ge Ge Y Ge Ge Ge Y Ge Ge Ge Y Ge Ge Ge Y Ge Ge Ge Y Ge Ge Ge Y Ge Ge Ge Y Ge Ge Ge Y Ge Ge Ge Y Ge Ge Ge Y Ge Ge Ge Y B B B B B B B B Y Y B B B B B B B B Y Y B B B B B B B B Y Y B B B B B B B B Y Y B B B B B B B B Y Y B B B B B B B B Y Y B B B B B B B B Y Y B B B B B B B B Y Y B B B B B B B B Y Y B B B B B B B B Y Y B B B B B B B B Y Y B B B B B B B B Y", "substrate_atoms": 48, "positions_from_the_learned_potential_A": [[0.0, -1.66, 6.86], [-0.0, -9.98, 6.68], [-5.99, -3.86, 6.96], [-5.99, -6.26, 7.11], [-6.0, -8.76, 8.69], [-5.99, -0.71, 8.81], [-0.0, -6.53, 8.85], [0.01, -4.05, 8.69], [0.0, -1.76, 10.76], [-0.0, -9.73, 10.78], [-6.0, -4.0, 10.92], [-5.99, -6.47, 10.82], [-6.03, -8.8, 12.67], [-5.95, -0.84, 12.7], [-0.06, -6.49, 12.75], [-0.01, -4.01, 12.65], [0.12, -1.74, 14.7], [-0.22, -9.77, 14.74], [-5.92, -3.97, 15.21], [-6.06, -6.35, 14.5], [-6.08, -8.69, 16.15], [-5.65, -0.29, 16.94], [-0.23, -6.39, 17.32], [0.52, -3.93, 17.18], [-3.99, -1.66, 6.86], [-4.0, -9.98, 6.68], [-1.99, -3.86, 6.96], [-2.0, -6.26, 7.11], [-2.0, -8.76, 8.69], [-2.0, -0.71, 8.81], [-4.0, -6.53, 8.85], [-3.99, -4.05, 8.69], [-4.0, -1.76, 10.76], [-4.0, -9.73, 10.78], [-2.0, -4.0, 10.92], [-1.99, -6.47, 10.82], [-2.04, -8.74, 12.71], [-2.0, -0.82, 12.77], [-4.1, -6.44, 12.85], [-3.93, -4.0, 12.67], [-4.02, -1.73, 14.76], [-3.97, -9.79, 14.63], [-1.7, -4.07, 15.56], [-1.37, -6.58, 15.0], [-1.08, -9.28, 17.72], [-1.81, -1.18, 16.6], [-3.7, -7.09, 15.63], [-3.97, -4.74, 16.58], [-4.9, -2.31, 31.7], [0.57, -3.18, 31.72], [-2.26, -1.54, 30.93], [-0.83, -2.37, 30.9], [-7.19, -1.93, 30.54], [-0.38, -4.01, 30.54], [-6.72, -3.59, 30.14], [-5.3, -4.42, 29.84], [-0.01, -2.85, 29.25], [-0.67, -0.12, 29.23], [-5.73, -1.83, 28.24], [-5.03, -4.59, 28.15], [-0.33, -2.65, 27.57], [-1.75, -1.82, 27.19], [-5.41, -5.76, 26.92], [-4.21, -3.67, 26.93], [-5.87, -4.09, 26.65], [-7.28, -3.24, 26.3], [-2.58, -1.35, 25.68], [0.1, -0.57, 25.63], [-4.9, -2.32, 24.66], [0.42, -3.1, 24.62], [-2.28, -1.49, 23.99], [-0.87, -2.35, 23.64], [-7.21, -1.92, 23.36], [-0.41, -4.01, 23.37], [-6.75, -3.58, 23.1], [-5.33, -4.42, 22.73], [-0.04, -2.84, 22.12], [-0.73, -0.07, 22.1], [-5.72, -1.86, 21.05], [-5.03, -4.59, 21.05], [-0.34, -2.69, 20.42], [-1.76, -1.83, 20.1], [-5.41, -5.76, 19.78], [-4.23, -3.65, 19.8], [-5.86, -4.11, 19.5], [-7.31, -3.34, 19.24], [-2.56, -1.29, 18.58], [-7.88, -0.59, 18.68], [1.1, -5.81, 31.7], [-1.43, -6.69, 31.72], [-4.25, -5.05, 30.93], [-2.83, -5.88, 30.9], [-1.19, -5.44, 30.54], [-2.38, -7.52, 30.54], [-0.72, -7.09, 30.14], [0.7, -7.93, 29.84], [-2.01, -6.35, 29.25], [-2.67, -3.63, 29.23], [0.27, -5.34, 28.24], [0.97, -8.09, 28.15], [-2.33, -6.16, 27.57], [-3.75, -5.33, 27.19], [0.59, -9.27, 26.92], [-6.21, -7.18, 26.93], [0.13, -7.6, 26.65], [-1.28, -6.75, 26.3], [-4.58, -4.85, 25.68], [-1.9, -4.07, 25.63], [1.1, -5.83, 24.66], [-1.58, -6.61, 24.62], [-4.28, -5.0, 23.99], [-2.87, -5.85, 23.64], [-1.21, -5.43, 23.37], [-2.41, -7.52, 23.37], [-0.75, -7.08, 23.11], [0.68, -7.91, 22.77], [-2.03, -6.34, 22.12], [-2.74, -3.59, 22.07], [0.3, -5.38, 21.08], [0.98, -8.09, 21.11], [-2.31, -6.17, 20.41], [-3.74, -5.32, 20.1], [0.6, -9.27, 19.87], [-6.21, -7.19, 19.81], [0.15, -7.63, 19.59], [-1.28, -6.82, 19.2], [-4.54, -4.83, 18.6], [-1.91, -4.08, 18.68], [-0.9, -9.32, 31.7], [-3.43, -10.19, 31.72], [-6.25, -8.55, 30.93], [-4.83, -9.39, 30.9], [-3.19, -8.95, 30.54], [-6.38, -0.51, 30.54], [-4.72, -0.08, 30.14], [-3.3, -0.91, 29.84], [-4.01, -9.86, 29.25], [-4.67, -7.14, 29.23], [-1.73, -8.84, 28.24], [-3.03, -1.08, 28.15], [-4.33, -9.67, 27.57], [-5.74, -8.84, 27.19], [-3.41, -2.25, 26.92], [-2.21, -0.16, 26.93], [-3.87, -0.58, 26.65], [-3.28, -10.26, 26.3], [1.41, -8.36, 25.68], [-3.9, -7.58, 25.63], [-0.9, -9.34, 24.66], [-3.58, -10.11, 24.62], [-6.28, -8.51, 23.99], [-4.87, -9.36, 23.64], [-3.21, -8.93, 23.36], [-6.41, -0.5, 23.36], [-4.75, -0.07, 23.1], [-3.34, -0.92, 22.74], [-4.02, -9.85, 22.12], [-4.72, -7.08, 22.07], [-1.71, -8.83, 21.1], [-3.05, -1.08, 21.05], [-4.31, -9.68, 20.43], [-5.74, -8.84, 20.16], [-3.43, -2.23, 19.76], [-2.21, -0.15, 19.87], [-3.87, -0.59, 19.5], [-3.23, -10.18, 19.19], [1.44, -8.4, 18.62], [-3.94, -7.58, 18.62]], "relaxed_positions_A": [[0.0, -1.66, 6.86], [-0.0, -9.98, 6.68], [-5.99, -3.86, 6.96], [-5.99, -6.26, 7.11], [-6.0, -8.76, 8.69], [-5.99, -0.71, 8.81], [-0.0, -6.53, 8.85], [0.01, -4.05, 8.69], [0.0, -1.76, 10.76], [-0.0, -9.73, 10.78], [-6.0, -4.0, 10.92], [-5.99, -6.47, 10.82], [-6.02, -8.81, 12.68], [-5.94, -0.82, 12.73], [-0.08, -6.5, 12.78], [0.02, -4.03, 12.66], [0.11, -1.78, 14.73], [-0.19, -9.84, 14.71], [-5.95, -4.0, 15.14], [-6.04, -6.39, 14.55], [-6.09, -8.72, 16.19], [-5.68, -0.52, 16.93], [-0.27, -6.46, 17.2], [0.43, -3.99, 17.12], [-3.99, -1.66, 6.86], [-4.0, -9.98, 6.68], [-1.99, -3.86, 6.96], [-2.0, -6.26, 7.11], [-2.0, -8.76, 8.69], [-2.0, -0.71, 8.81], [-4.0, -6.53, 8.85], [-3.99, -4.05, 8.69], [-4.0, -1.76, 10.76], [-4.0, -9.73, 10.78], [-2.0, -4.0, 10.92], [-1.99, -6.47, 10.82], [-2.02, -8.75, 12.68], [-2.01, -0.83, 12.75], [-4.12, -6.46, 12.76], [-3.97, -4.02, 12.67], [-3.99, -1.82, 14.78], [-3.9, -9.8, 14.7], [-1.81, -3.96, 15.47], [-1.52, -6.44, 14.93], [-1.17, -9.24, 17.66], [-1.8, -1.07, 16.64], [-3.75, -7.05, 15.74], [-4.03, -4.71, 16.61], [-4.92, -2.29, 31.72], [0.54, -3.17, 31.74], [-2.28, -1.52, 30.96], [-0.86, -2.36, 30.92], [-7.22, -1.92, 30.56], [-0.41, -4.0, 30.56], [-6.75, -3.57, 30.16], [-5.32, -4.41, 29.86], [-0.04, -2.83, 29.27], [-0.69, -0.11, 29.25], [-5.75, -1.81, 28.26], [-5.05, -4.57, 28.17], [-0.36, -2.64, 27.59], [-1.77, -1.81, 27.21], [-5.43, -5.75, 26.95], [-4.23, -3.66, 26.95], [-5.89, -4.08, 26.67], [-7.31, -3.23, 26.32], [-2.61, -1.33, 25.7], [0.08, -0.55, 25.65], [-4.92, -2.31, 24.69], [0.39, -3.08, 24.64], [-2.31, -1.48, 24.02], [-0.9, -2.33, 23.66], [-7.23, -1.91, 23.38], [-0.43, -3.99, 23.39], [-6.77, -3.57, 23.11], [-5.35, -4.4, 22.76], [-0.07, -2.82, 22.14], [-0.74, -0.06, 22.13], [-5.73, -1.83, 21.1], [-5.06, -4.56, 21.07], [-0.37, -2.67, 20.44], [-1.79, -1.8, 20.1], [-5.44, -5.72, 19.79], [-4.27, -3.62, 19.82], [-5.91, -4.08, 19.51], [-7.37, -3.35, 19.25], [-2.57, -1.27, 18.58], [-7.9, -0.57, 18.71], [1.08, -5.8, 31.72], [-1.46, -6.67, 31.74], [-4.28, -5.03, 30.96], [-2.86, -5.87, 30.92], [-1.22, -5.43, 30.56], [-2.41, -7.51, 30.56], [-0.75, -7.08, 30.16], [0.67, -7.92, 29.86], [-2.04, -6.34, 29.27], [-2.69, -3.62, 29.25], [0.25, -5.32, 28.26], [0.94, -8.08, 28.17], [-2.35, -6.15, 27.59], [-3.77, -5.32, 27.21], [0.57, -9.25, 26.95], [-6.23, -7.16, 26.95], [0.11, -7.58, 26.67], [-1.31, -6.74, 26.32], [-4.61, -4.84, 25.7], [-1.92, -4.06, 25.65], [1.07, -5.82, 24.69], [-1.61, -6.59, 24.64], [-4.31, -4.98, 24.02], [-2.9, -5.83, 23.67], [-1.24, -5.42, 23.39], [-2.43, -7.49, 23.39], [-0.78, -7.07, 23.12], [0.64, -7.9, 22.79], [-2.07, -6.32, 22.15], [-2.75, -3.57, 22.1], [0.28, -5.38, 21.12], [0.94, -8.08, 21.13], [-2.34, -6.13, 20.45], [-3.77, -5.29, 20.12], [0.57, -9.24, 19.85], [-6.24, -7.17, 19.82], [0.12, -7.59, 19.59], [-1.3, -6.81, 19.23], [-4.57, -4.78, 18.61], [-1.94, -4.07, 18.67], [-0.92, -9.31, 31.72], [-3.45, -10.18, 31.74], [-6.28, -8.54, 30.96], [-4.86, -9.37, 30.92], [-3.22, -8.93, 30.56], [-6.41, -0.49, 30.56], [-4.75, -0.06, 30.16], [-3.32, -0.9, 29.86], [-4.03, -9.85, 29.27], [-4.69, -7.12, 29.25], [-1.75, -8.83, 28.26], [-3.05, -1.06, 28.17], [-4.35, -9.65, 27.59], [-5.77, -8.82, 27.21], [-3.43, -2.24, 26.95], [-2.23, -0.15, 26.95], [-3.89, -0.57, 26.67], [-3.31, -10.24, 26.32], [1.39, -8.35, 25.7], [-3.92, -7.57, 25.65], [-0.93, -9.32, 24.69], [-3.61, -10.1, 24.64], [-6.31, -8.49, 24.02], [-4.89, -9.34, 23.66], [-3.23, -8.93, 23.39], [-6.42, -0.48, 23.38], [-4.76, -0.06, 23.11], [-3.35, -0.89, 22.76], [-4.05, -9.84, 22.14], [-4.75, -7.09, 22.1], [-1.72, -8.82, 21.14], [-3.07, -1.05, 21.06], [-4.34, -9.66, 20.45], [-5.77, -8.82, 20.18], [-3.46, -2.2, 19.77], [-2.24, -0.13, 19.85], [-3.9, -0.56, 19.51], [-3.28, -10.2, 19.19], [1.45, -8.39, 18.63], [-3.95, -7.53, 18.68]], "largest_force_eV_per_A": 0.013}, "notes_on_the_results": {"warnings": ["The joined cell has rearranged, moving an atom of Y in YGe₃ by 1.4 Å, and another search could end elsewhere."]}, "run_times": ["structure search with the learned potential PET-MAD and D3 (168 atoms): 433 s on 16 vCPUs (AMD EPYC).", "r²SCAN+rVV10 relaxation of a slab in our DFT code, 3 runs (48 to 168 atoms): 34 to 288 s each on 16 vCPUs (AMD EPYC).", "r²SCAN+rVV10 single point of a slab in our DFT code, 3 runs (48 to 168 atoms): 59 to 274 s each on 16 vCPUs (AMD EPYC)."]}